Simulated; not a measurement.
{"series": "Permittivity and gap: perovskite SrTiO₃ with 1 Bi for Sr and 1 M for Sr in 4 formula units, in the lowest arrangement found, stress-free", "what_changes": "M", "about": "These values are gathered from the members' own records, and the series may have further members that aren't given here. A pair of members is compared in the methods that have both. The methods disagree on it if two put it in opposite orders, each by more than any stated margin, and it's otherwise too close to tell if one is within that margin. Signs are counted likewise. A percentage is null where the mean size is within the margin. Agreement between methods doesn't show that they're right.", "quantities": [{"quantity": "1000 over the mean static permittivity", "methods_and_checks": ["DFT in VASP at 0 K, in small ordered cells, from structures that the learned potential PET-MAD proposed. Each functional has its own relaxations. A ferroelectric cell's permittivity is that of one frozen domain. So a dopant or strain that makes it more polar can lower it here, and yet raise it at room temperature, by bringing the Curie point nearer. No such permittivity has a check against measurements. Of the checks against measurements that bear on such cells, r²SCAN+rVV10 passed 2 and missed 3, as the members' records say. It missed the check of changes with doping and alloying. A doped cell is one arrangement in one shape of cell, either of which can decide the sign of a change. Undoped SrTiO₃ is slightly ferroelectric here in r²SCAN+rVV10 and PBEsol, but not in the LDA, so a change that undoes this can raise its permittivity. The real crystal isn't polar even when cold, because of its ions' quantum motion, which is left out here."], "members": [{"member": "Li", "note": "By formal charges, its ions' shifts give a polarisation in µC/cm² of 47 in r²SCAN+rVV10, 46.1 in PBEsol and 40 in the LDA. Its own record lists a doubt.", "r²SCAN+rVV10": 17.0, "PBEsol": 14.3, "LDA": 12.8}, {"member": "Na", "note": "By formal charges, its ions' shifts give a polarisation in µC/cm² of 39.9 in r²SCAN+rVV10, 38.8 in PBEsol and 31.9 in the LDA. Its own record lists a doubt.", "r²SCAN+rVV10": 18.1, "PBEsol": 14.5, "LDA": 10.9}], "agreement": {"margin": 0.4, "all methods": {"on_each_member's_sign": {"agree": 2, "disagree": 0}, "on_each_pair's_order": {"agree": 0, "disagree": 1}}, "PBEsol against r²SCAN+rVV10": {"on_each_member's_sign": {"agree": 2, "disagree": 0}, "on_each_pair's_order": {"agree": 0, "disagree": 0, "too_close_to_tell": 1}, "mean_difference": -3.15, "mean_absolute_difference_as_percent_of_the_mean_size": 17.9, "mean_absolute_difference_in_changes_between_members_as_percent_of_their_mean_size": 81.8}, "LDA against r²SCAN+rVV10": {"on_each_member's_sign": {"agree": 2, "disagree": 0}, "on_each_pair's_order": {"agree": 0, "disagree": 1}, "mean_difference": -5.7, "mean_absolute_difference_as_percent_of_the_mean_size": 32.5, "mean_absolute_difference_in_changes_between_members_as_percent_of_their_mean_size": 272.7}}}, {"quantity": "the permittivity between fields of ±1 MV/cm along the most polarisable axis", "methods_and_checks": ["DFT in VASP at 0 K, in small ordered cells, from structures that the learned potential PET-MAD proposed. Each functional has its own relaxations. Of the checks against measurements that bear on such cells, r²SCAN+rVV10 passed none and missed 1, as the members' records say. A doped cell is one arrangement in one shape of cell, either of which can decide the sign of a change."], "members": [{"member": "Li", "note": "Its own record lists a doubt.", "r²SCAN+rVV10": 80.6, "PBEsol": 93.0, "LDA": 96.9}, {"member": "Na", "note": "Its own record lists a doubt.", "r²SCAN+rVV10": 71.9, "PBEsol": 95.3, "LDA": 125.0}], "agreement": {"margin": 2.4, "all methods": {"on_each_member's_sign": {"agree": 2, "disagree": 0}, "on_each_pair's_order": {"agree": 0, "disagree": 1}}, "PBEsol against r²SCAN+rVV10": {"on_each_member's_sign": {"agree": 2, "disagree": 0}, "on_each_pair's_order": {"agree": 0, "disagree": 0, "too_close_to_tell": 1}, "mean_difference": 17.9, "mean_absolute_difference_as_percent_of_the_mean_size": 23.5, "mean_absolute_difference_in_changes_between_members_as_percent_of_their_mean_size": 126.4}, "LDA against r²SCAN+rVV10": {"on_each_member's_sign": {"agree": 2, "disagree": 0}, "on_each_pair's_order": {"agree": 0, "disagree": 1}, "mean_difference": 34.7, "mean_absolute_difference_as_percent_of_the_mean_size": 45.5, "mean_absolute_difference_in_changes_between_members_as_percent_of_their_mean_size": 423.0}}}, {"quantity": "the gap, in eV", "methods_and_checks": ["DFT in VASP at 0 K, in small ordered cells, from structures that the learned potential PET-MAD proposed. Each functional has its own relaxations, but for the hybrids and any G₀W₀, which are on the r²SCAN+rVV10 structures. Of the checks against measurements that bear on such cells, HSE06 passed 1 and missed none, as the members' records say. A doped cell is one arrangement in one shape of cell, either of which can decide the sign of a change."], "members": [{"member": "Li", "note": "Its own record lists a doubt.", "r²SCAN+rVV10": 2.75, "PBEsol": 2.35, "LDA": 2.28, "HSE06": 3.88, "dielectric-dependent hybrid": 3.87}, {"member": "Na", "note": "Its own record lists a doubt.", "r²SCAN+rVV10": 2.7, "PBEsol": 2.29, "LDA": 2.22, "HSE06": 3.86, "dielectric-dependent hybrid": 3.84}], "agreement": {"margin": 0.02, "all methods": {"on_each_member's_sign": {"agree": 2, "disagree": 0}, "on_each_pair's_order": {"agree": 0, "disagree": 0, "too_close_to_tell": 1}}, "PBEsol against r²SCAN+rVV10": {"on_each_member's_sign": {"agree": 2, "disagree": 0}, "on_each_pair's_order": {"agree": 1, "disagree": 0}, "mean_difference": -0.405, "mean_absolute_difference_as_percent_of_the_mean_size": 14.9, "mean_absolute_difference_in_changes_between_members_as_percent_of_their_mean_size": 20.0}, "LDA against r²SCAN+rVV10": {"on_each_member's_sign": {"agree": 2, "disagree": 0}, "on_each_pair's_order": {"agree": 1, "disagree": 0}, "mean_difference": -0.475, "mean_absolute_difference_as_percent_of_the_mean_size": 17.4, "mean_absolute_difference_in_changes_between_members_as_percent_of_their_mean_size": 20.0}, "HSE06 against r²SCAN+rVV10": {"on_each_member's_sign": {"agree": 2, "disagree": 0}, "on_each_pair's_order": {"agree": 0, "disagree": 0, "too_close_to_tell": 1}, "mean_difference": 1.14, "mean_absolute_difference_as_percent_of_the_mean_size": 42.0, "mean_absolute_difference_in_changes_between_members_as_percent_of_their_mean_size": 60.0}, "dielectric-dependent hybrid against r²SCAN+rVV10": {"on_each_member's_sign": {"agree": 2, "disagree": 0}, "on_each_pair's_order": {"agree": 1, "disagree": 0}, "mean_difference": 1.13, "mean_absolute_difference_as_percent_of_the_mean_size": 41.5, "mean_absolute_difference_in_changes_between_members_as_percent_of_their_mean_size": 40.0}}}]}